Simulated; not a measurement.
{"fragment": "CHCCHCC", "formula": "C5H2", "face": "CoAl(110)", "about": "Part of a network of reactions for the thermal atomic layer deposition of CoAl on itself. The slab was cut from the crystal at rev-vdW-DF2's lattice (a = 2.839 Å), and is 6.2 Å thick, with its lowest 50% of atoms held and Al and Co outermost. It's the face that NiAl and RhAl have lowest in rev-vdW-DF2, and its surface energy is 5% above that of CoAl's own lowest, (210), at the middle of the film's range of chemical potentials. In rev-vdW-DF2's tests of this slab with Cl, CO and an adatom, a finer k-mesh than the energies' moved an energy of adsorption by up to 0.02 eV (0.8%), a wider cell (where the site was the same) by 0.006 eV (0.3%), and more held layers by 0.04 eV (1.9%), where the percentages are of those energies' mean size. The clean slab has no moment in rev-vdW-DF2, but r²SCAN+rVV10 has a magnetic state that is 41 meV an atom lower, which isn't used.", "method": "Plane-wave PAW DFT. rev-vdW-DF2 made the structures and vibrations, from starts that learned potentials proposed, and r²SCAN+rVV10, optB88-vdW and RPBE are single points on those structures. optB88-vdW is close kin to rev-vdW-DF2, so their agreement shows little, and RPBE has no dispersion, so it binds large fragments too weakly. A star marks what is adsorbed. Each fragment is alone in its cell on a clean face, where a film that grows is crowded and rough. Energies are electronic, with no zero-point energy unless they say so. The slab is Al32Co32, with its lowest 32 atoms held, in a cell of 0.91 nm² by 22.5 Å, with a dipole correction. Its k-mesh is 2×2 shifted for structures and 3×3 shifted for energies, which are extrapolated from a Gaussian smearing of 0.2 eV. Each energy had a search for lower electronic states. rev-vdW-DF2's also tested for a magnet, and the other methods have spin only where it found one. Free molecules and solids were relaxed in rev-vdW-DF2 too, in cells and meshes of their own, and each method has one cutoff for them and the slab. Atoms count as bonded within 1.22 times the sum of their covalent radii plus 0.1 Å, and hollows of different stacking aren't told apart. Wavenumbers are with the slab held still, so by the reduced mass the stretch of a bond to one of its atoms is too low, by up to about half where that atom is much the lighter.", "search": "The learned potential PET-MAD relaxed 112 starts, which were made by docking it at random sites. It then tried 96 changes to the lowest. Another learned potential relaxed 144 more starts. DFT relaxed 4 of the proposed structures.", "known_errors": ["Against 9 binding energies of H, O and small molecules on Ru, Rh and Ir, derived from measurements, the mean absolute error was 0.33 eV (29% of the mean size) in rev-vdW-DF2, 0.49 (43%) in r²SCAN+rVV10, 0.33 (29%) in optB88-vdW and 0.29 (25%) in RPBE. In rev-vdW-DF2, all of them were too strong. RPBE's error is mostly that of NH₃ and two alkanes, which it binds too weakly or not at all. In rev-vdW-DF2, 7 differences between them of over 0.2 eV (0.61 on average) were 25% off, and 100% had the right sign. So rev-vdW-DF2 missed our pass mark (0.2 eV and 25%, with differences under 50% off and 85% right in sign). Trends between faces are barely tested. No measured case had a halogen, a precursor or a large ligand, or was on Mo or a compound.", "A random 75 early fragments were searched again, about three times as hard and from another seed. In rev-vdW-DF2 that found a state over 0.1 eV lower (3% of a mean formation energy) in 6 of them, by at most 0.8 eV. The larger ones among them had had about 50 to 65 starts on PET-MAD, where later ones have 112."], "first_starts_that_became_something_else_on_PET-MAD": {"CCHCHCC*": 1}, "formation_energy_eV": {"reaction": "5 CH4(g) → CHCCHCC* + 9 H2(g)", "rev-vdW-DF2": 5.97, "r²SCAN+rVV10": 6.44, "optB88-vdW": 6.1, "RPBE": 7.58, "range": "1.61 eV, 25% of their mean size (0.47 eV without RPBE)", "signs": "agree"}, "in_rev-vdW-DF2": {"bonded": "C to 1 Al and 2 Co (×2); C to 1 Al and 1 Co (×2); C to 1 Al", "bonds_to_the_slab_Å": {"C1–Co(s)": [1.84, 2.06], "C1–Al(s)": [2.13], "C2–Co(s)": [2.1], "C2–Al(s)": [2.26], "C3–Al(s)": [2.48], "C5–Co(s)": [1.9], "C5–Al(s)": [2.2], "C6–Co(s)": [1.98, 2.08], "C6–Al(s)": [2.25]}, "own_bonds_Å": {"C1–C2": 1.31, "C2–C3": 1.44, "C3–H4": 1.1, "C3–C5": 1.39, "C5–C6": 1.41, "C6–H7": 1.1}, "bader_charge_e": -2.09, "bader_charges_e": {"C1": -0.58, "C2": -0.53, "C3": -0.02, "H4": 0.07, "C5": -0.51, "C6": -0.57, "H7": 0.05}, "work_function_eV": {"clean": 5.0, "with_it": 4.59}, "d_band_centre_of_the_bonded_atoms_when_clean_eV": -0.72, "largest_move_of_a_slab_atom_Å": 0.2, "wavenumbers_cm-1": "179 231 277 299 329 374 397 441 484 522 591 709 739 918 1002 1055 1226 1503 1694 2935 3033", "poses_and_their_eV_above_it_on_the_structures_mesh": [["C to 1 Al and 2 Co (×2); C to 1 Al and 1 Co (×2); C to 1 Al", 0.0], ["C to 1 Al and 2 Co (×2); C to 1 Al and 1 Co (×2); C to 1 Al", 0.25], ["C to 1 Al and 2 Co (×3); C to 1 Al", 0.34]], "structure_Å": "C1 0.00 0.00 1.19; C2 -0.14 -1.24 1.57; C3 0.11 -2.53 2.17; H4 -0.44 -2.83 3.07; C5 0.93 -3.40 1.48; C6 1.43 -4.71 1.40; H7 1.98 -5.15 2.25; Al(s) 1.35 -1.02 -0.12; Co(s) -1.31 -0.89 -0.14; Co(s) 0.27 1.28 -0.10; Al(s) -0.59 -3.22 -0.10; Co(s) 1.96 -3.39 -0.12; Al(s) 2.90 -5.66 -0.02; Co(s) 0.42 -5.52 -0.10"}, "run_times": ["a search for a fragment's poses with the learned potential PET-MAD (71 atoms): 473 s on 16 vCPUs (AMD EPYC).", "relaxations with a learned potential, and not DFT (71 atoms): 16 s on one shared H100.", "rev-vdW-DF2 relaxation of a slab, 5 runs (64 to 71 atoms): 17 to 131 s each on 16 vCPUs (AMD EPYC).", "rev-vdW-DF2 single point on a slab, with a search for lower electronic states, 3 runs (64 to 71 atoms): 11 to 363 s each on 16 vCPUs (AMD EPYC).", "r²SCAN+rVV10 single point on a slab, with a search for lower electronic states, 2 runs (64 to 71 atoms): 62 to 80 s each on 16 vCPUs (AMD EPYC).", "optB88-vdW single point on a slab, with a search for lower electronic states, 2 runs (64 to 71 atoms): 23 to 36 s each on 16 vCPUs (AMD EPYC).", "RPBE single point on a slab, with a search for lower electronic states, 2 runs (64 to 71 atoms): 15 to 40 s each on 16 vCPUs (AMD EPYC).", "rev-vdW-DF2 force constants of an adsorbate by finite differences in the DFT code, 2 runs (71 atoms): 150 to 300 s each on 16 vCPUs (AMD EPYC)."]}